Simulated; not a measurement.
{"formula": "Ba2PuAmO6", "space_group": "Fm-3m", "property": "magnetic ground state among collinear orders", "method": {"name": "r²SCAN", "program": "dft", "known_error": "On compounds of Ce, Yb and the actinides in our tests, it told rightly whether a magnet has a net moment or is an antiferromagnet in 29 of 41, and gave moments to 30 of 43 that have no magnetic order."}, "notes": ["The moments are spins alone, and a site's is that within a sphere whose radius is about 0.4 of its atom's shortest bond.", "The values with spin–orbit coupling rest on a further run, with no atom moved and the spins started along c. All the others leave it out. A small change in an actinide's spin doesn't show that the coupling matters little.", "Nearly all the compounds of Am from which the hull is built are copies of like elements' compounds, so a missing competing phase is likelier than usual.", "A partly filled 5f shell has several states in r²SCAN, and a calculation can end in one that is up to 0.1 eV per atom above the lowest, with another gap and another ranking of the magnetic orders. In our tests against measurement, r²SCAN bound trivalent americium too weakly, by about 0.8 eV for each Am atom, and tetravalent by 0.4. So it can make americium divalent where it really isn't.", "The moments on plutonium and americium are the spins alone, without the orbital moment, which opposes the spin and is usually as large or larger. The real moments on plutonium and americium, and their order, may be quite different, or they may vanish.", "The ground state's two gaps alone don't show whether spin–orbit coupling has inverted the bands.", "With spin–orbit coupling a gap in r²SCAN is usually too narrow, unless the bands are inverted, so it needn't be nearer the real one than the gap without."], "caution": "Some of these results are doubtful; see the notes after them.", "structure": {"cell": {"a": 8.787}, "sites": [["Ba", "8c", 0.25, 0.25, 0.25], ["Pu", "4a", 0, 0, 0], ["Am", "4b", 0.5, 0.5, 0.5], ["O", "24e", 0.2495, 0, 0]], "relaxed_in": "r²SCAN", "starting_structure": "a guess, made by putting other elements into another crystal's structure, with its cell estimated from like compounds, by learned potentials and a fit to DFT's volumes"}, "values": {"magnetic_order": "antiferromagnetic", "kind_of_order_is_decided_in_this_method": true, "net_moment_μB_per_formula_unit": 0.0, "site_moments_μB": {"Pu": [3.57, -3.57], "Am": [4.56, -4.56], "O": [0.07, -0.07, 0.01, -0.01]}, "with_spin_orbit": {"sizes_of_spin_moments_μB": {"Pu": 3.37, "Am": 4.36}}, "without_it_on_the_same_k_points": {"sizes_of_spin_moments_μB": {"Pu": 3.57, "Am": 4.56}}, "list_of_orders_from_another_structure_or_filling": [{"order": "the ground state's order (spins opposed in 2/3 of the Am–Pu pairs at 4.39 Å and 2/3 of the Pu–Pu pairs at 6.21 Å)", "energy_meV_per_magnetic_atom": -116}, {"order": "spins opposed in half of the Am–Pu pairs at 4.39 Å and 2/3 of the Pu–Pu pairs at 6.21 Å", "energy_meV_per_magnetic_atom": -102}, {"order": "spins opposed in 1/3 of the Am–Pu pairs at 4.39 Å and 2/3 of the Pu–Pu pairs at 6.21 Å", "energy_meV_per_magnetic_atom": -35}, {"order": "parallel spins", "energy_meV_per_magnetic_atom": 0}, {"order": "Am opposed to Pu (spins opposed in all of the Am–Pu pairs at 4.39 Å and none of the Pu–Pu pairs at 6.21 Å)", "energy_meV_per_magnetic_atom": 59}]}, "ground_state": {"method": "r²SCAN", "program": "dft", "energy_above_hull_meV_per_atom": 42}, "notes_on_the_results": {"notes": ["By their coarse meshes of k-points, the list's energies can be several meV off.", "Spins are opposed in 2/3 of the Am–Pu pairs at 4.39 Å and in 2/3 of the Am–Am pairs at 6.21 Å. The spins form alternating (110) layers, 3.1 Å apart. The pairs that O bridges at over 140° are Am–O–Pu at 4.39 Å (180°), 2/3 opposed.", "This is the lowest state found from 14 collinear starts. The list's distances and energies, per Pu or Am atom, are from rougher runs with fewer k-points, on the structure to which parallel spins first relaxed. With the two compared states relaxed and with the full k-points, this state lies 36 meV per Pu or Am atom below parallel spins. The list leaves out further states, from −30 up. In the list, the states at −102, −35, 0 and +59 are metals.", "The starting structure's symmetry leaves electrons in a partly filled degenerate level, which this order's lower symmetry splits. Parallel spins weren't found with it split alike, so the difference between the two isn't a coupling of spins alone.", "Spin–orbit coupling, which the search of orders leaves out, splits an f shell's levels by itself, so the real crystal may gain nothing by distorting.", "In its magnetic order, a distortion strains the crystal by up to 0.8% and shifts atoms by up to 0.05 Å, which is averaged out in the structure that is given. Before that averaging, Am has 6 O (4 at 2.17 and 2 at 2.26 Å); Pu has 6 O (2 at 2.16 and 4 at 2.21 Å).", "The list is from before parallel spins gained 110 meV per Pu or Am atom, so its differences hold much of that gain, and aren't couplings of the spins.", "r²SCAN puts the filled 5f levels of plutonium and americium too high and the empty ones too low, so the real gap may be much wider than r²SCAN's, as it was by 1.5 to 2 eV in our tests of three dioxides."]}}